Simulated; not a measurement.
{"formula": "Ti4GeSi7", "space_group": "P-1", "property": "barrier to an atom's migration", "of": {"atom": "Si", "mechanism": "vacancy", "path": "the easiest"}, "method": {"name": "a search for hops in the learned potential PET-MAD, which gave no path to be calculated in r²SCAN", "program": "UPET 0.3.1 and ASE 3.30", "known_error": "For vacancies in eight pure metals in our tests, plain r²SCAN missed measured barriers by 0.12 eV on average."}, "notes": ["Within one search, any second potential only recalculates the energies, with no atom moved, and its figures aren't given here."], "values": {"barrier_eV": null}, "structure": {"cell": {"a": 7.152, "b": 7.91, "c": 7.931, "alpha": 89.77, "beta": 63.2, "gamma": 63.12}, "sites": [["Ti", "2i", 0.0044, 0.2903, 0.4467], ["Ti", "2i", 0.2472, 0.7085, 0.0511], ["Ti", "2i", 0.2579, 0.29, 0.9482], ["Ti", "2i", 0.4922, 0.7085, 0.553], ["Ge", "2i", 0.0746, 0.3806, 0.7202], ["Si", "2i", 0.062, 0.9993, 0.6249], ["Si", "2i", 0.175, 0.6223, 0.7817], ["Si", "2i", 0.1875, -0.0003, 0.8752], ["Si", "2i", 0.3129, 0.9994, 0.1247], ["Si", "2i", 0.3279, 0.3776, 0.2205], ["Si", "2i", 0.4295, 0.6127, 0.2782], ["Si", "2i", 0.4366, 0.0002, 0.3748]], "relaxed_in": "r²SCAN", "starting_structure": "an ordered model of a disordered alloy, made by putting other elements into a structure from the Materials Project or the Crystallography Open Database and relaxing it with the learned potential PET-OMat"}, "ground_state": {"method": "r²SCAN", "program": "dft", "energy_above_hull_meV_per_atom": 21, "magnetic_order": "none"}, "notes_on_the_results": {"notes": ["No barrier is given, since in the learned potential PET-MAD an atom of Ge leaves its own site and fills the vacancy, which is then no longer one of Si.", "The search ran in the learned potential PET-MAD, in a supercell of 48 atoms that repeats every 7.9 Å, with the crystal's lattice held. The vacancy and its saddles were then relaxed again in a cell of 288 atoms (15.8 Å), whose energies are given.", "The vacancy is lowest at Si5. It is 0.01 eV higher at Si2, 0.35 eV higher at Si6, 0.68 eV higher at Si7 and 0.71 eV higher at Si3.", "Energies are counted from the vacancy's lowest form. The vacancy's lowest hops are one from Si2 to Si6, of 2.39 Å, with its saddle at 0.47 eV; one from Si5 to Si6, of 2.39 Å, at 0.48 eV; one from Si3 to Si3, of 2.51 Å in the ac plane, at 1.38 eV; one from Si7 to Si4, of 2.51 Å along [102], at 1.42 eV; one from Si7 to Si3, of 2.52 Å in the ac plane, at 1.43 eV. Of 47 candidate hops, 27 were followed to a saddle, and 2 of those proved to be several hops in a row.", "As the potential relaxes them, without DFT, the hops that it followed to a saddle cross the crystal along a at 1.46 eV, which fails a check and may be far off. That figure doesn't count as a value. Every barrier, place, length and energy here, but the perfect crystal's, comes from structures that the learned potential relaxed and DFT didn't."]}, "run_times": {"this_property": ["The learned potential PET-MAD, relaxations and nudged elastic bands for a vacancy's hops, then single points of the smaller cell in PET-OMat (47 atoms, at least 27 paths, minima and saddles relaxed again with 287 atoms): 23 min on 16 vCPUs (AMD EPYC)."]}}